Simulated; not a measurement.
{"formula": "W4Cr", "space_group": "I4/m", "property": "orbital make-up of the electronic states", "method": {"name": "r²SCAN, with Löwdin's projections of the states", "program": "our DFT code", "known_error": "In our tests on 61 crystals, our DFT code and VASP agreed within 0.05 eV on a centre and 1 point on a share nine times in ten, but another choice of orbitals often changes a share by 10 to 60% of itself, and typically moves a centre by 0.1 eV, or by 0.3 for an early metal's d and 0.7 for a metal's p."}, "notes": ["Our DFT code projects the states on free atoms' orbitals, made orthogonal by Löwdin's method, and our own script averages over energy, so counts and shares are approximate.", "A shell's centre is the mean energy of the middle 80% of its filled states, over all its element's atoms, and its marks are the means around their 10% and 90% points. Its count includes its share of the bonds, so a formally empty shell has one too.", "Energies are from the Fermi level, and states are counted down to −17 eV. A shell may have gaps between its marks, so its centre is a mean and needn't be a level. Weight in a distant band can pull a mark far out, and the centre too.", "Densities of states are of both spins, and are converged to about 5%, except beside narrow peaks and in dips. Those at the Fermi level are averaged over about 0.1 eV, so beside a steep edge they take in its tail.", "The rest of the states lies in shells that aren't named, such as most elements' outer s, or in no orbital, as between the atoms. Most metals' empty p shells aren't projected on, so their neighbours' counts and shares take in part of that weight.", "These states are calculated without spin–orbit coupling, which would split W 5d.", "The remaining notes are on the crystal's structure and ground state.", "r²SCAN puts the magnetic metals Cr, Fe and Co too low in energy beside many of their compounds, so one that has been made can seem unstable, most of all where that element is among its competing phases."], "structure": {"cell": {"a": 6.957, "c": 3.118}, "sites": [["W", "8h", 0.2045, 0.4013, 0], ["Cr", "2a", 0, 0, 0]], "relaxed_in": "r²SCAN", "starting_structure": "a calculated one from the Alexandria database"}, "values": {"filled_shells": {"W 5d": {"electrons_per_atom": 4.9, "centre_eV": -3.2, "lower_mark_eV": -5.4, "upper_mark_eV": -1.3}, "Cr 3d": {"electrons_per_atom": 5.2, "centre_eV": -2.32, "lower_mark_eV": -4.5, "upper_mark_eV": -0.9}}, "states_at_the_fermi_level_per_eV_per_atom": 0.46, "mean_states_per_eV_per_atom_in_ranges_from_the_fermi_level": {"−1.5 to 0 eV": 0.56, "−0.3 to 0 eV": 0.42, "0 to 0.3 eV": 0.54, "0 to 1.5 eV": 0.97}, "shares_at_the_fermi_level_percent": {"W 5d": 58, "Cr 3d": 29, "the rest": 13}, "states_at_the_fermi_level_per_eV_per_atom_of_its_element": {"W 5d": 0.33, "Cr 3d": 0.66}}, "ground_state": {"method": "r²SCAN", "program": "our DFT code", "energy_above_hull_meV_per_atom": 104, "magnetic_order": "none"}, "notes_on_the_results": {"notes": ["Within 1.5 eV of the Fermi level the density of states, per eV and atom and averaged over about 0.1 eV, is highest (1.75) at +1.35 eV. Within 1.5 eV of the Fermi level it is lowest (0.39) at −0.60 eV."]}, "run_times": {"this_property": ["Our DFT code, r²SCAN single point with density of states (5 atoms, 12×12×12 k-mesh, 23×23×23 k-mesh for the density of states): 34 s on 16 vCPUs (Intel Xeon)."]}}